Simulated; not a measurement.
{"formula": "In2TeSe2", "space_group": "C2/m", "property": "Seebeck coefficient against doping and temperature", "of": {"carriers": "electrons"}, "method": {"name": "Boltzmann equation at a constant relaxation time, on r²SCAN's bands with spin–orbit coupling and without rVV10", "program": "The DFT code and BoltzTraP2 26.3.1", "known_error": "In our tests on 18 doped crystals with gaps under 1 eV in r²SCAN, it missed 76 measured coefficients by 24 μV/K in the median, and nine in ten by under 100. Our checks add no k-points between the lines that a note describes, so a value can occasionally be off by several times what they show, above all where many bands cross near an edge, as in a supercell."}, "notes": ["Each mass is that of one parabolic band with as many electrons and the same conductivity or Seebeck coefficient. Those are of the electrons alone, and count the undoped crystal's own among them.", "The values without an axis are for grains of all orientations side by side. In so low a symmetry the axes are the conductivity's principal ones, which are found anew at each doping and temperature.", "While one sign of carrier conducts, the coefficient depends on how the relaxation time changes with energy, and not on its length. The second set of values has scattering in proportion to the density of states, which in doped crystals missed measurements by more, nearly always falling short, and sometimes had the wrong sign.", "Doping only moves the Fermi level in the static crystal's bands, which is crude at 10²¹ per cm³. Phonon drag and polarons are left out, and whether the crystal can be so doped or so heated isn't calculated.", "The remaining notes are on the crystal's structure and ground state.", "Without spin–orbit coupling, a narrow gap in r²SCAN+rVV10 of a compound of Sb, Te, Hg or Tl can be too wide as well as too narrow."], "caution": "Some of these results are doubtful; see the notes after them.", "structure": {"cell": {"a": 20.822, "b": 4.094, "c": 6.855, "beta": 93.17}, "sites": [["In", "4i", 0.1149, 0, 0.4701], ["In", "4i", 0.3468, 0, 0.9632], ["Te", "4i", 0.2291, 0, 0.2601], ["Se", "4i", 0.0944, 0, 0.8339], ["Se", "4i", 0.4425, 0, 0.7037]], "relaxed_in": "r²SCAN+rVV10", "starting_structure": "a calculated one from the Alexandria database"}, "values": {"net_doping_per_cm3": [1e+18, 1e+19, 1e+20, 1e+21], "seebeck_coefficient_microvolt_per_K": {"300 K": [-404, -226, -104, -44], "600 K": [-549, -364, -199, -78], "900 K": [-273, -421, -260, -105]}, "seebeck_coefficient_with_scattering_by_density_of_states_microvolt_per_K": {"300 K": [-262, -110, -18, -15], "600 K": [-412, -226, -74, -16], "900 K": [-281, -297, -133, -28]}, "seebeck_coefficient_by_axis_microvolt_per_K": {"best conducting": {"300 K": [-419, -236, -102, -47], "600 K": [-549, -367, -199, -83], "900 K": [-166, -411, -263, -111]}, "second": {"300 K": [-390, -216, -102, -49], "600 K": [-552, -361, -201, -79], "900 K": [-517, -441, -261, -99]}, "third": {"300 K": [-385, -212, -111, -28], "600 K": [-547, -358, -196, -63], "900 K": [-424, -425, -253, -94]}}, "conductivity_over_relaxation_time_1e18_per_ohm_m_s": {"300 K": [0.12, 1.1, 9.0, 51], "600 K": [0.087, 0.84, 7.3, 46], "900 K": [0.21, 0.66, 5.8, 41]}, "conductivity_over_relaxation_time_by_axis_1e18_per_ohm_m_s": {"best conducting": {"300 K": [0.19, 1.8, 16, 85], "600 K": [0.15, 1.4, 12, 78], "900 K": [0.41, 1.1, 9.9, 70]}, "second": {"300 K": [0.092, 0.83, 6.0, 37], "600 K": [0.061, 0.59, 5.0, 33], "900 K": [0.11, 0.45, 4.1, 29]}, "third": {"300 K": [0.083, 0.73, 5.3, 30], "600 K": [0.054, 0.52, 4.5, 26], "900 K": [0.11, 0.4, 3.5, 23]}}, "undoped_seebeck_coefficient_microvolt_per_K": {"600 K": -232, "900 K": -172}, "undoped_seebeck_coefficient_with_scattering_by_density_of_states_microvolt_per_K": {"600 K": -437, "900 K": -229}, "undoped_seebeck_coefficient_by_axis_microvolt_per_K": {"best conducting": {"600 K": -54, "900 K": -48}, "second": {"600 K": -499, "900 K": -337}, "third": {"600 K": -719, "900 K": -551}}, "undoped_conductivity_over_relaxation_time_1e18_per_ohm_m_s": {"600 K": 0.013, "900 K": 0.19}, "undoped_conductivity_over_relaxation_time_by_axis_1e18_per_ohm_m_s": {"best conducting": {"600 K": 0.026, "900 K": 0.4}, "second": {"600 K": 0.0064, "900 K": 0.094}, "third": {"600 K": 0.0059, "900 K": 0.088}}, "undoped_carriers_of_each_sign_per_cm3": {"600 K": 9.7e+16, "900 K": 2e+18}, "fermi_level_above_the_conduction_band_bottom_eV": {"300 K": [-0.04, 0.03, 0.13, 0.3], "600 K": [-0.17, -0.05, 0.09, 0.29], "900 K": [-0.28, -0.16, 0.02, 0.26]}, "conductivity_mass_in_electron_masses": {"300 K": [0.23, 0.25, 0.31, 0.56], "600 K": [0.33, 0.34, 0.39, 0.62], "900 K": [0.45, 0.45, 0.48, 0.7]}, "seebeck_mass_in_electron_masses": {"300 K": [0.5, 0.56, 0.81, 1.5], "600 K": [0.82, 0.85, 1.0, 1.4], "900 K": [1.1, 1.1, 1.1, 1.3]}, "highest_power_factor_over_relaxation_time_1e10_W_per_m_K2_s": {"300 K": 15, "600 K": 37, "900 K": 54}, "doping_at_that_power_factor_per_cm3": {"300 K": 4e+20, "600 K": 4e+20, "900 K": 4e+20}, "seebeck_coefficient_at_that_power_factor_microvolt_per_K": {"300 K": -74, "600 K": -126, "900 K": -157}, "with_a_coefficient_of_at_least_100_microvolt_per_K": {"highest_power_factor_over_relaxation_time_1e10_W_per_m_K2_s": {"300 K": 10}, "doping_at_that_power_factor_per_cm3": {"300 K": 1e+20}, "seebeck_coefficient_at_that_power_factor_microvolt_per_K": {"300 K": -100}}, "gap_of_these_bands_eV": 0.67}, "ground_state": {"method": "r²SCAN+rVV10", "program": "dft", "energy_above_hull_meV_per_atom": 43, "magnetic_order": "none"}, "notes_on_the_results": {"notes": ["The undoped crystal's own electrons and holes change the coefficient by 10 μV/K or more up to 10¹⁹ per cm³ at 900 K, and the second set's often at heavier doping and lower temperature too. Those values hang on the gap, and on giving electrons and holes the same relaxation time. r²SCAN usually makes a gap too narrow. HSE06 gives these bands a gap of 0.91 eV.", "The bands have a gap of 0.67 eV, against a gap of 0.64 eV without spin–orbit coupling.", "Within 0.3 eV of their bottom, the conduction bands have minima at Γ (one valley), at a point near k = (0.06, 0, 0.33) (2 valleys, 0.03 eV higher), at a point near k = (0.99, 0.36, 0) (2 valleys, 0.16 eV higher) and at a point near k = (0.72, 0.43, −0.37) (4 valleys, 0.17 eV higher). Here k is in the reciprocal axes of the conventional cell. Valleys with a barrier of under 15 meV between them count as one. Where two bands cross, the interpolation can make the crossing look like a valley.", "The sums count the calculated bands' states within 1.2 eV of the band edges, with BoltzTraP2's limit on the Fermi function's argument (fd._FD_XMAX) set to 60. For the second set, our script finds the mean squared velocity at each energy in bins of 0.005 meV, on up to eight randomly shifted k-meshes.", "BoltzTraP2 interpolated the bands from 1,343 k-points that symmetry leaves distinct, and misses further points near the edges by about 1 meV. The crystal's lattice planes lie up to 10.4 Å apart, so each k-point near a band edge was put on a line of 16 across the zone, at right angles to those planes. As a check, the sums were repeated with lines of half as many, and with a Fourier series that is smoother from one line to the next, each time with other random shifts. That changes the given tables of Seebeck coefficients and conductivities by 1% or less, with a coefficient's size taken as at least 86 μV/K and at most 500.", "The undoped values hang on the gap, and the coefficient above all on the assumption that electrons and holes have the same relaxation time. At 600 K they hold only for a perfect crystal, since a real one's defects can outnumber so few carriers. At 300 K so few carriers cross the gap that they aren't given.", "The highest power factor is sought among the dopings of 10¹⁷ to 10²¹ per cm³ that give the coefficient the carriers' own sign, and leave the Fermi level within 0.5 eV of the gap. At 300 K its coefficient is under 100 μV/K in size, so the carriers' own conduction of heat would leave a poor thermoelectric.", "The remaining notes are on the crystal's structure and ground state.", "Another structure of this formula, one built by analogy with a form of Ga₂TeSe₂, in space group I4_1md, lies 34 meV per atom below the crystal."]}, "run_times": {"this_property": ["r²SCAN single point, 2 runs (10 atoms): 11 s (36 k-points) and 20 s (144 k-points) on 4 vCPUs (AMD EPYC).", "r²SCAN single point with band energies (10 atoms, 100 k-points, bands at 130 k-points): 12 s on 16 vCPUs (AMD EPYC).", "r²SCAN single point with band energies, 2 runs (10 atoms, 100 k-points): 18 s (bands at 21 k-points) and 18 s (bands at 10 k-points) on 4 vCPUs (AMD EPYC).", "r²SCAN+SOC single point with band energies, 4 runs (10 atoms, 60 k-points): from 23 s (bands at 30 k-points) to 51 s (bands at 136 k-points) on 16 vCPUs (AMD EPYC), summing to 2.4 min.", "r²SCAN+SOC single point with band energies, 5 runs (10 atoms, 60 k-points): from 81 s to 3.8 min (both of those: bands at 206 k-points) on 16 vCPUs (Intel Xeon), summing to 13 min.", "BoltzTraP2, band interpolation and Boltzmann transport, 3 runs (10 atoms, 8 bands): from 52 s to 94 s (both of those: 1,343 irreducible k-points) on 4 vCPUs (AMD EPYC), summing to 3.3 min.", "BoltzTraP2, band interpolation and search for valleys (10 atoms, 8 bands, 316 irreducible k-points): 8 s on 4 vCPUs (AMD EPYC).", "Together these used 4.5 vCPU-hours."]}}